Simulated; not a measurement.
{"formula": "In2Te5", "space_group": "I4/m", "property": "refractive index and optical absorption", "method": {"name": "r²SCAN+rVV10 by independent particles, moved to HSE06's gap, without excitons, local fields, phonons or spin–orbit coupling", "program": "dft", "known_error": "In our tests on 54 crystals with direct gaps over 1.2 eV, it missed the refractive index measured below the gap by 3% on average, while Abbe numbers were about a quarter too high, and absorption near the edge was often only half the measured."}, "notes": ["Local fields, which are strong in a molecule or a molecular ion, would lower the index most along its bonds, and can halve the birefringence. If p, d or f levels of Te form a band edge, spin–orbit coupling mixes them, which can shrink the spread between polarisations.", "The onsets share the error of HSE06's gap. In our tests on 150 semiconductors to which it gave 1 to 4 eV, HSE06 missed the measured gap by 0.3 eV on average, and was up to about 1 eV too narrow in ionic ones.", "Coordinates of k are in the reciprocal axes of the conventional cell.", "The remaining notes are on the crystal's structure and ground state.", "The gap in r²SCAN+rVV10 is typically 20 to 30% too narrow, by our tests."], "caution": "Some of these results are doubtful; see the notes after them.", "values": {"refractive_index_at_long_wavelengths": 3.55, "electronic_permittivity": 12.6, "refractive_index_at_589_nm": 4.85, "refractive_index_at_589_nm_by_polarisation": {"across c": 5.31, "along c": 3.79}, "birefringence_at_long_wavelengths": 0.705, "birefringence_at_589_nm": 1.522, "abbe_number": null, "onset_of_direct_absorption_at_1_per_μm_eV": 1.62, "onset_above_band_gap_eV": 0.1, "onset_of_direct_absorption_at_10_per_μm_eV": 2.04, "direct_absorption_at_589_nm_per_μm": 11, "efficiency_of_an_ideal_solar_cell_0.5_μm_thick_by_direct_absorption_percent": 27.5}, "structure": {"cell": {"a": 8.105, "c": 7.352}, "sites": [["In", "4d", 0, 0.5, 0.25], ["Te", "2a", 0, 0, 0], ["Te", "8h", 0.1947, 0.3201, 0]], "relaxed_in": "r²SCAN+rVV10", "starting_structure": "a calculated one from the Alexandria database"}, "ground_state": {"method": "r²SCAN+rVV10", "program": "dft", "energy_above_hull_meV_per_atom": 0, "magnetic_order": "none"}, "notes_on_the_results": {"notes": ["Every transition is moved up by 0.32 eV, which makes the least direct gap 1.58 eV, as in HSE06. The band gap in HSE06 is 1.52 eV, and without phonons nothing is absorbed between the two.", "The transition across r²SCAN+rVV10's least direct gap, at a point near k = (0.5, 0.5, 0.25), is allowed: its Kane energy 2|p|²/m is 1.19 eV, as a mean over polarisations (1.8 across c and 0.00 along c).", "Some polarisation reaches 1 per μm at 1.60 eV, and at 1.95 eV all of them do, a spread of 0.34 eV. By axis, it is first reached at 1.60 eV across c and 1.95 eV along c.", "Up to 9 eV, the mean ε₂, smoothed, has peaks of 28 at 2.8 eV and 8.6 at 5.9 eV.", "Light of 589 nm lies above the direct gap, so the index there is the real part of a complex one, which we haven't tested and which can change fast with the wavelength. The mean index rises by 0.6464 from 656 to 486 nm, for an Abbe number of 6.0, which doesn't count, since the crystal absorbs at or near those wavelengths.", "Sunlight (AM1.5G) offers 28.3 mA/cm² above the band gap of 1.52 eV, of which a film 500 nm thick on a mirror, with no reflection at its front, absorbs 24.5 by direct transitions. With only the radiative loss of a perfect absorber with that gap, a film's efficiency would be 27.5%.", "Spin–orbit coupling, which is left out, narrows the least direct gap by 0.05 eV, and may move the onsets by as much."]}, "run_times": {"this_property": ["HSE06 single point with band energies (7 atoms, 4×4×4 k-mesh, bands at 6 k-points): 27 s on 16 vCPUs (AMD EPYC).", "r²SCAN+rVV10 single point with independent-particle optics, 2 runs (7 atoms, 4×4×4 k-mesh): 16 s (1 k-point for the optics, 13 empty bands) and 72 s (42 empty bands) on 4 vCPUs (AMD EPYC).", "Together these used 13 vCPU-minutes."]}}